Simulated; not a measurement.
{"formula": "Co2Mn3O8", "space_group": "Pmn2_1", "property": "spontaneous polarisation and its reversal", "method": {"name": "r²SCAN+U (U = 2.3 eV on Co and 1.7 eV on Mn), by the Berry phase along a path from a relaxed non-polar structure, at 0 K", "program": "The DFT code, with our own scripts for that structure, the path, the branch and the barrier", "known_error": "In our tests on 22 ferroelectric phases, the polarisation at 0 K was typically 28% from the one measured at finite temperature and usually too high, by half or more in all five with barriers under 5 meV per atom. At worst it was 6.6 times the measured one in SrBi₂Ta₂O₉ and 3.5 times in Sn₂P₂S₆, or 1.9 and 2.3 times other published values, which we took up only after seeing those misses. No measurement tests the barrier or the field."}, "notes": ["Those differ slightly, which adds to the error of any difference between the runs, and can by itself fail a check.", "The polarisation is the change from the reference, a non-polar structure halfway to the reversed crystal, on the one branch that the Berry phase follows over 8 points of a path from there to the crystal, which are interpolated and not relaxed. It is the charge that this route carries, and one that moves other atoms, or turns whole molecules, can give another size or the opposite sign.", "The reference is the top of the path. Another route could be easier.", "The remaining notes are on the crystal's structure and ground state.", "In our tests on oxides, the gap in r²SCAN with a U missed measured ones by 0.5 eV on average, and was about as often too wide as too narrow.", "r²SCAN+U can choose the wrong magnetic order, or give one to a crystal that really has none."], "caution": "Some of these results are doubtful; see the notes after them.", "values": {"spontaneous_polarisation_μC_per_cm2": 14.7, "switching_barrier_upper_bound_meV_per_atom": 19.8, "polar_well_depth_upper_bound_meV_per_atom": null, "ideal_switching_field_upper_bound_MV_per_cm": null, "its_components_along_the_axes_μC_per_cm2": {"c": 14.7}, "quanta_between_branches_μC_per_cm2": {"c": 56.7}, "shifts_along_the_polarisation_Å": {"Co1": 0.16, "Co2": 0.18, "Mn1": 0.03, "Mn2": 0.04, "O1": 0.03, "O2": 0.04, "O3": 0.01, "O4": 0.03, "O5": -0.03, "O6": -0.02}, "reference_band_gap_eV": 1.48, "reference_energy_above_the_crystal_meV_per_atom": null, "reference_structure": {"space_group": "Pnnm", "cell": {"a": 4.864, "b": 9.387, "c": 5.776}, "sites": [["Co", "4g", 0.4989, 0.3034, 0], ["Mn", "2a", 0, 0, 0], ["Mn", "4f", 0, 0.5, 0.2396], ["O", "4g", 0.135, 0.3896, 0], ["O", "4g", 0.3349, 0.8934, 0], ["O", "8h", 0.1811, 0.1105, 0.2288]]}}, "structure": {"cell": {"a": 5.745, "b": 4.915, "c": 9.324}, "sites": [["Co", "2a", 0, 0.1712, 0], ["Co", "2a", 0, 0.173, 0.3958], ["Mn", "2a", 0, 0.8235, 0.6826], ["Mn", "4b", 0.2405, 0.6667, 0.1846], ["O", "2a", 0, 0.1582, 0.7901], ["O", "2a", 0, 0.493, 0.5771], ["O", "2a", 0, 0.5411, 0.0706], ["O", "2a", 0, 0.8099, 0.2929], ["O", "4b", 0.2216, 0.016, 0.5657], ["O", "4b", 0.237, 0.655, 0.7881]], "relaxed_in": "r²SCAN+U (U = 2.3 eV on Co and 1.7 eV on Mn)", "starting_structure": "a measured one from the Crystallography Open Database"}, "ground_state": {"method": "r²SCAN+U", "program": "dft", "energy_above_hull_meV_per_atom": 0, "magnetic_order": "ferrimagnetic"}, "notes_on_the_results": {"notes": ["Relaxed with its symmetry held, the reference came out 19.8 meV per atom above the crystal. It is given with its own axes, origin and order of sites.", "The shifts of the crystal's sites run from the reference to the crystal, and are measured from the mean of the O atoms. The largest shift in any direction is 0.43 Å, of O.", "The ideal field, which is too unsure to be given as a value, came out as 34.2 MV/cm, from the path's steepest slope of the energy against the polarisation, with the whole crystal turning over at once. Real crystals switch at far lower fields, by moving the walls between domains, if they don't break down first.", "The path has a gap at every point that was calculated.", "Another reference, in space group P2/c, lies 248 meV per atom above the crystal. It gives no polarisation, since its moments aren't the crystal's.", "Another reference, in space group P2/c, lies 371 meV per atom above the crystal. It gives no polarisation, since it came out with no gap, or one under 0.15 eV, which in a magnet may be a failing of the calculation.", "Another reference, in space group Pmmn, lies 450 meV per atom above the crystal. It gives no polarisation, since it came out with no gap, or one under 0.15 eV, which in a magnet may be a failing of the calculation.", "With a U this crystal's electrons have several states, which weren't searched again in the reference. That could therefore lie lower, so its energy, the well's depth and the field aren't given as values. Where a reference slides back into the crystal, it is relaxed again from a symmetric filling of the orbitals, which can leave it tens of meV per atom too high."]}, "run_times": {"this_property": ["r²SCAN+U relaxation, 15 runs (26 atoms, spin-polarised): from 27 s (36 k-points, 5 steps) to 8.4 min (320 k-points, 7 steps) on 16 vCPUs (AMD EPYC), summing to 30 min.", "r²SCAN+U single point, 5 runs (26 atoms, spin-polarised): from 34 s (144 k-points) to 2.6 min (350 k-points) on 16 vCPUs (AMD EPYC), summing to 8.3 min.", "r²SCAN+U single point, with its SCF unconverged (26 atoms, 150 k-points, spin-polarised): 9.5 min on 16 vCPUs (AMD EPYC).", "r²SCAN+U single point (26 atoms, 150 k-points, spin-polarised): 9.4 min on 32 vCPUs (AMD EPYC).", "r²SCAN+U single point with band energies, 10 runs (26 atoms, spin-polarised): from 85 s (144 k-points, bands at 31 k-points) to 5.1 min (350 k-points, bands at 268 k-points) on 16 vCPUs (AMD EPYC), summing to 23 min.", "r²SCAN+U single point with Berry-phase polarisation, 8 runs (26 atoms, 75 k-points, spin-polarised): 1.9 to 2.7 min each on 16 vCPUs (AMD EPYC), summing to 17 min.", "r²SCAN+U single point with band energies, 4 runs (26 atoms, 144 k-points, bands at 114 k-points, spin-polarised): 3.2 to 6.5 min each on 16 vCPUs (AMD EPYC), summing to 17 min.", "Together these used 33 vCPU-hours."]}}